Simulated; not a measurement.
{"formula": "Pd4In3Al", "space_group": "R3", "property": "plasma frequency and Fermi velocity", "method": {"name": "r²SCAN", "program": "The DFT code and BoltzTraP2 26.3.1", "known_error": "In our tests on 28 metals, its plasma frequencies missed the measured ones by 13% in the median and were mostly too high, most of all in the magnets Fe and FeSn, at 1.7 and 2.6 times the measured."}, "notes": ["BoltzTraP2 interpolated the bands from 742 irreducible k-points. The sums over the Fermi surface are at 300 K, without spin–orbit coupling. The plasma frequency is Drude's, unscreened. All electrons are taken to have one mean free path λ, which isn't calculated. Correlations that make electrons heavier are left out."], "caution": "The crystal's structure or ground state is in some doubt; see the notes after the results.", "values": {"plasma_frequency_eV": 5.0, "rms_fermi_velocity_1e5_m_per_s": 7.27, "resistivity_times_mean_free_path_1e-16_ohm_m2": 15.0, "lowest_plasma_frequency_eV": 5.0, "highest_plasma_frequency_eV": 5.01, "resistivity_times_mean_free_path_along_best_axis_1e-16_ohm_m2": 14.9, "resistivity_times_mean_free_path_along_worst_axis_1e-16_ohm_m2": 15.1}, "structure": {"cell": {"a": 7.361, "c": 8.721}, "sites": [["Pd", "3a", 0, 0, 0], ["Pd", "9b", 0.0339, 0.7732, 0.4942], ["In", "9b", 0.108, 0.3968, 0.9165], ["Al", "3a", 0, 0, 0.7083]], "relaxed_in": "r²SCAN", "starting_structure": "a calculated one from the Open Quantum Materials Database"}, "ground_state": {"method": "r²SCAN", "program": "dft", "energy_above_hull_meV_per_atom": 38, "magnetic_order": "none"}, "notes_on_the_results": {"notes": ["The plasma frequency is 5.00 eV in the ab plane and 5.01 along c, with a root mean square of 5.00. On their own k-mesh, these sums have 0.31 states per eV and atom at the Fermi level.", "The resistivity times λ is 15.1 × 10⁻¹⁶ Ω m² in the ab plane and 14.9 along c, with a harmonic mean of 15.0.", "The remaining notes are on the crystal's structure and ground state.", "Another structure of this formula, one from Alexandria in space group P4/mmm, lies 15 meV per atom below the crystal."]}, "run_times": {"this_property": ["r²SCAN single point with band energies (8 atoms, 324 k-points, bands at 112 k-points): 42 s on 4 vCPUs (Intel Xeon).", "r²SCAN single point with band energies, 4 runs (8 atoms, 324 k-points): from 11 s (bands at 320 k-points) to 20 s (bands at 250 k-points) on 16 vCPUs (AMD EPYC), summing to 68 s.", "BoltzTraP2, band interpolation and Boltzmann transport, 3 runs (8 atoms, 4 bands): from 6 s (112 irreducible k-points) to 9 s (250 irreducible k-points) on 4 vCPUs (Intel Xeon), summing to 23 s.", "Together these used 22 vCPU-minutes."]}}